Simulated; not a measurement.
{"formula": "Ti3CrNi12", "space_group": "P4/mmm", "property": "magnetic moments under pressure", "method": {"name": "r²SCAN, from cells of slightly less and more volume with the shape and atoms relaxed, at 0 K", "program": "dft", "known_error": "In our tests of r²SCAN on three strongly magnetic metals, the net moment's fall with pressure was within 12% of the measured one in two of them, but three times too small in YFe₂, and in 29 crystals whose d ln m/d ln V was 1 or more, another meta-GGA found no magnetic order in half, and typically differed by a factor of two in the rest."}, "notes": ["The remaining notes are on the crystal's structure and ground state.", "r²SCAN puts the magnetic metals Cr, Fe and Co too low in energy beside many of their compounds, so one that has been made can seem unstable, most of all where that element is among its competing phases.", "r²SCAN can give a metal moments that are too large, or that the real one lacks, and can choose the wrong order."], "caution": "Some of these results are doubtful; see the notes after them.", "structure": {"cell": {"a": 3.562, "c": 14.256}, "sites": [["Ti", "1a", 0, 0, 0], ["Ti", "2g", 0, 0, 0.2524], ["Cr", "1b", 0, 0, 0.5], ["Ni", "1c", 0.5, 0.5, 0], ["Ni", "1d", 0.5, 0.5, 0.5], ["Ni", "2h", 0.5, 0.5, 0.2502], ["Ni", "4i", 0, 0.5, 0.1251], ["Ni", "4i", 0, 0.5, 0.3757]], "relaxed_in": "r²SCAN", "starting_structure": "a calculated one from the Alexandria database"}, "values": {"log_moment_slope_with_log_volume": 1.62, "hydrostatic_bulk_modulus_GPa": 207}, "ground_state": {"method": "r²SCAN", "program": "dft", "energy_above_hull_meV_per_atom": 23, "magnetic_order": "ferromagnetic", "kind_of_order_is_decided_in_this_method": false}, "notes_on_the_results": {"notes": ["With 2% less and more volume (steps of 0.02 in ln V), and the shape and atoms relaxed, in the same magnetic order, the pressure changes by +4.34 and −3.94 GPa, which is a bulk modulus of 207 GPa. Each 1% of volume changes a by 0.33% and c by 0.34%.", "The integral of the spin density's size, which is 0.23 μB per atom, changes by −3.03% when squeezed and by +3.44% when stretched, so d ln m/d ln V is 1.62. The net moment changes by −0.020 and +0.019 μB per formula unit.", "Its elastic constants didn't settle whether the structure is mechanically stable, and these results are for it with its symmetry kept.", "The remaining notes are on the crystal's structure and ground state.", "The magnetic order is undecided, since the lowest states are too close to rank with confidence."]}, "run_times": {"this_property": ["r²SCAN relaxation in a fixed cell, 5 runs (16 atoms, 484 k-points, spin-polarised): from 32 s (1 step) to 77 s (4 steps) on 16 vCPUs (Intel Xeon), summing to 5.2 min."]}}